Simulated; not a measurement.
{"formula": "V12FeAl3", "space_group": "Pmmm", "property": "orbital make-up of the electronic states", "method": {"name": "r²SCAN, with Löwdin's projections of the states", "program": "our DFT code", "known_error": "In our tests on 61 crystals, our DFT code and VASP agreed within 0.05 eV on a centre and 1 point on a share nine times in ten, but another choice of orbitals often changes a share by 10 to 60% of itself, and typically moves a centre by 0.1 eV, or by 0.3 for an early metal's d and 0.7 for a metal's p."}, "notes": ["Our DFT code projects the states on free atoms' orbitals, made orthogonal by Löwdin's method, and our own script averages over energy, so counts and shares are approximate.", "A shell's centre is the mean energy of the middle 80% of its filled states, over all its element's atoms, and its marks are the means around their 10% and 90% points. Its count includes its share of the bonds, so a formally empty shell has one too.", "Energies are from the Fermi level, and states are counted down to −12 eV, or −17 for V 3d and Al 3p. A shell may have gaps between its marks, so its centre is a mean and needn't be a level. Weight in a distant band can pull a mark far out, and the centre too.", "Densities of states are of both spins, and are converged to about 5%, except beside narrow peaks and in dips. Those at the Fermi level are averaged over about 0.1 eV, so beside a steep edge they take in its tail.", "The rest of the states lies in shells that aren't named, such as most elements' outer s, or in no orbital, as between the atoms. Most metals' empty p shells aren't projected on, so their neighbours' counts and shares take in part of that weight.", "The remaining notes are on the crystal's structure and ground state.", "r²SCAN puts the magnetic metals Cr, Fe and Co too low in energy beside many of their compounds, so one that has been made can seem unstable, most of all where that element is among its competing phases.", "r²SCAN can give a metal moments that are too large, or that the real one lacks, and can choose the wrong order."], "values": {"filled_shells": {"V 3d": {"electrons_per_atom": 4.0, "centre_eV": -1.5, "lower_mark_eV": -3.3, "upper_mark_eV": -0.3}, "Fe 3d": {"electrons_per_atom": 6.8, "centre_eV": -2.35, "lower_mark_eV": -3.5, "upper_mark_eV": -0.8}, "Al 3p": {"electrons_per_atom": 2.6, "centre_eV": -2.66, "lower_mark_eV": -4.7, "upper_mark_eV": -0.9}}, "states_at_the_fermi_level_per_eV_per_atom": 1.06, "mean_states_per_eV_per_atom_in_ranges_from_the_fermi_level": {"−1.5 to 0 eV": 1.31, "−0.3 to 0 eV": 1.2, "0 to 0.3 eV": 0.96, "0 to 1.5 eV": 0.84}, "shares_at_the_fermi_level_percent": {"V 3d": 85, "Al 3p": 3, "Fe 3d": 2, "the rest": 9}, "states_at_the_fermi_level_per_eV_per_atom_of_its_element": {"V 3d": 1.2, "Fe 3d": 0.42, "Al 3p": 0.2}}, "structure": {"cell": {"a": 4.752, "b": 4.724, "c": 9.522}, "sites": [["V", "2m", 0, 0.2567, 0], ["V", "2n", 0, 0.2444, 0.5], ["V", "2s", 0.5, 0, 0.1162], ["V", "2s", 0.5, 0, 0.3685], ["V", "4x", 0.2582, 0.5, 0.2428], ["Fe", "1f", 0.5, 0.5, 0], ["Al", "1h", 0.5, 0.5, 0.5], ["Al", "2q", 0, 0, 0.2491]], "relaxed_in": "r²SCAN", "starting_structure": "a calculated one from the Alexandria database"}, "ground_state": {"method": "r²SCAN", "program": "our DFT code", "energy_above_hull_meV_per_atom": 75, "magnetic_order": "ferrimagnetic"}, "notes_on_the_results": {"notes": ["Within 1.5 eV of the Fermi level the density of states, per eV and atom and averaged over about 0.1 eV, is highest (1.53) at −1.45 eV. It stays above half of that from −2.28 to +0.93 eV, which reaches beyond those 1.5 eV. Within 1.5 eV of the Fermi level it is lowest (0.67) at +1.10 eV."]}, "run_times": {"this_property": ["Our DFT code, r²SCAN single point with density of states (16 atoms, 256 k-points, 1,372-point k-mesh for the density of states, spin-polarised): 2.2 min on 16 vCPUs (AMD EPYC)."]}}